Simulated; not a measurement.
{"material": "amorphous Al₀.₇Zr₀.₃O₁.₆₅ on 4H-SiC", "family": "amorphous insulators on GaN and silicon carbide", "design": {"channel": "4H-SiC", "host": "Al", "guest": "Zr", "share": 0.3, "nitrogen": 0}, "what": "one periodic stack of amorphous Al₀.₇Zr₀.₃O₁.₆₅ and 4H-SiC(0001), with two interfaces", "formula": "Al28Zr12C120H24O78Si120", "method": "Quenched from the melt with the learned potential PET-MAD, and partly relaxed in r²SCAN with the channel's inner planes held. The barriers use this stack's line-up, HSE06 edges for the channel, and dielectric-dependent PBE0 edges for the vibrating glass. The channel is two mirrored halves, whose backs are capped with hydrogen and face each other across a gap.", "check_against_measurements": {"summary": "Barriers for holes were compared with 18 photoemission values from three groups, mostly of simple oxides on GaN. A change of insulator within one group's values was 0.63 eV off, against 1.03 eV for predicting no change, but among the metal oxides alone it was hardly better than predicting no change. Barriers for electrons failed the same check (1.6 eV off, no better than no change), and oxynitrides, the interface's own dipole and the other properties are unchecked.", "properties": {"barrier for holes": {"bar": "missed, with an error in a change of 0.63 eV, where 0.5 was allowed and predicting no change gives 1.03", "least_change_taken_as_resolved": "0.65 eV"}}, "failed": {"barrier for electrons": "an error in a change of 1.63 eV, against a bar of 0.50 and 1.60 for predicting no change"}}, "known_limit": "Against 12 measured cases on GaN and SiC, ten of this method's conduction edges were within about 0.8 eV, as often high as low. MgO's was about 3 eV too low, and that of an oxide of Al and Ti 1.5 eV too high. So a change in the barrier for electrons between insulators was no better than predicting none.", "caveats": ["By our own rule, a cell is partly crystallised if its cations' strongest Bragg peak is over half a perfect crystal's. Glassy ones have 0.15 to 0.4 of it, and some lie between.", "The hybrid's gaps of these glasses can miss those of real films by about 2 eV either way. Silica's is 9.9 eV against a measured 8.9 (Afanas'ev and Stesmans, 2000), and MgO's barriers on GaN are 2.3 eV for holes and 0.1 for electrons, against a measured 1.2 and 2.8 (Supardan and colleagues, 2019)."], "against_photoemission": "This very pair wasn't compared. In the check's Al₂O₃ on 4H-SiC, the insulator's conduction edge over the channel's valence edge is 0.82 eV below one group's measured value, and the barrier for holes is 0.71 eV above one group's measured value. This design may miss by another amount.", "quench_ps": 14.1, "partly_crystallised": false, "strongest_bragg_peak_of_the_cations": 0.249, "barriers_ev": {"electrons": 1.293, "holes": 2.442}, "r2scan_gap_at_one_k_point_ev": 2.832, "largest_force_left_ev_angstrom": 0.06, "structure_from_learned_potential": {"lattice_angstrom": [[9.228, 5.328, 0.0], [-9.228, 5.328, 0.0], [0.0, 0.0, 43.397]], "sites_fractional": [["Si", 0.0007, 0.4957, 0.6294], ["Si", 0.1659, 0.8278, 0.632], ["Si", 0.0071, 0.0014, 0.6319], ["Si", 0.1665, 0.3324, 0.6297], ["Si", 0.335, 0.6671, 0.6321], ["Si", 0.3348, 0.1708, 0.6331], ["Si", 0.5005, 0.5016, 0.6311], ["Si", 0.6649, 0.8339, 0.6317], ["Si", 0.4985, 0.9975, 0.6328], ["Si", 0.6676, 0.3341, 0.6323], ["Si", 0.8369, 0.6696, 0.6313], ["Si", 0.8303, 0.1641, 0.6314], ["C", 0.1679, 0.6642, 0.6168], ["C", 0.3325, 0.9999, 0.6192], ["C", 0.1693, 0.1668, 0.6166], ["C", 0.334, 0.5012, 0.6167], ["C", 0.5002, 0.8337, 0.6168], ["C", 0.5011, 0.3343, 0.6176], ["C", 0.6685, 0.6686, 0.6177], ["C", 0.8352, 0.9988, 0.6183], ["C", 0.6644, 0.1647, 0.6178], ["C", 0.8345, 0.501, 0.6173], ["C", 0.0031, 0.8336, 0.6169], ["C", 0.9968, 0.3287, 0.6158], ["Si", 0.1672, 0.6664, 0.5733], ["Si", 0.3331, 0.0002, 0.5743], ["Si", 0.1673, 0.1664, 0.5734], ["Si", 0.3335, 0.5005, 0.5734], ["Si", 0.5, 0.8335, 0.5735], ["Si", 0.4998, 0.3332, 0.5738], ["Si", 0.667, 0.6672, 0.5736], ["Si", 0.8337, 0.9998, 0.5739], ["Si", 0.6659, 0.1661, 0.5738], ["Si", 0.8332, 0.5002, 0.5735], ["Si", 0.0008, 0.8335, 0.5735], ["Si", 0.999, 0.3322, 0.5728], ["C", 0.1667, 0.5, 0.5591], ["C", 0.3333, 0.8333, 0.5591], ["C", 0.1667, 1.0, 0.5591], ["C", 0.3333, 0.3333, 0.5591], ["C", 0.5, 0.6667, 0.5591], ["C", 0.5, 0.1667, 0.5591], ["C", 0.6667, 0.5, 0.5591], ["C", 0.8333, 0.8333, 0.5591], ["C", 0.6667, 1.0, 0.5591], ["C", 0.8333, 0.3333, 0.5591], ["C", 0.0, 0.6667, 0.5591], ["C", 0.0, 0.1667, 0.5591], ["Si", 0.1667, 0.5, 0.5154], ["Si", 0.3333, 0.8333, 0.5154], ["Si", 0.1667, 1.0, 0.5154], ["Si", 0.3333, 0.3333, 0.5154], ["Si", 0.5, 0.6667, 0.5154], ["Si", 0.5, 0.1667, 0.5154], ["Si", 0.6667, 0.5, 0.5154], ["Si", 0.8333, 0.8333, 0.5154], ["Si", 0.6667, 1.0, 0.5154], ["Si", 0.8333, 0.3333, 0.5154], ["Si", 0.0, 0.6667, 0.5154], ["Si", 0.0, 0.1667, 0.5154], ["C", 0.1667, 0.6667, 0.5009], ["C", 0.3333, 0.0, 0.5009], ["C", 0.1667, 0.1667, 0.5009], ["C", 0.3333, 0.5, 0.5009], ["C", 0.5, 0.8333, 0.5009], ["C", 0.5, 0.3333, 0.5009], ["C", 0.6667, 0.6667, 0.5009], ["C", 0.8333, 0.0, 0.5009], ["C", 0.6667, 0.1667, 0.5009], ["C", 0.8333, 0.5, 0.5009], ["C", 0.0, 0.8333, 0.5009], ["C", 0.0, 0.3333, 0.5009], ["Si", 0.1667, 0.6667, 0.4574], ["Si", 0.3333, 0.0, 0.4574], ["Si", 0.1667, 0.1667, 0.4574], ["Si", 0.3333, 0.5, 0.4574], ["Si", 0.5, 0.8333, 0.4574], ["Si", 0.5, 0.3333, 0.4574], ["Si", 0.6667, 0.6667, 0.4574], ["Si", 0.8333, 0.0, 0.4574], ["Si", 0.6667, 0.1667, 0.4574], ["Si", 0.8333, 0.5, 0.4574], ["Si", 0.0, 0.8333, 0.4574], ["Si", 0.0, 0.3333, 0.4574], ["C", 1.0, 0.5, 0.443], ["C", 0.1667, 0.8333, 0.443], ["C", 0.0, 0.0, 0.443], ["C", 0.1667, 0.3333, 0.443], ["C", 0.3333, 0.6667, 0.443], ["C", 0.3333, 0.1667, 0.443], ["C", 0.5, 0.5, 0.443], ["C", 0.6667, 0.8333, 0.443], ["C", 0.5, 1.0, 0.443], ["C", 0.6667, 0.3333, 0.443], ["C", 0.8333, 0.6667, 0.443], ["C", 0.8333, 0.1667, 0.443], ["Si", 1.0, 0.5, 0.3994], ["Si", 0.1667, 0.8333, 0.3994], ["Si", 0.0, 0.0, 0.3994], ["Si", 0.1667, 0.3333, 0.3994], ["Si", 0.3333, 0.6667, 0.3994], ["Si", 0.3333, 0.1667, 0.3994], ["Si", 0.5, 0.5, 0.3994], ["Si", 0.6667, 0.8333, 0.3994], ["Si", 0.5, 1.0, 0.3994], ["Si", 0.6667, 0.3333, 0.3994], ["Si", 0.8333, 0.6667, 0.3994], ["Si", 0.8333, 0.1667, 0.3994], ["C", 0.1667, 0.6667, 0.3849], ["C", 0.3333, 0.0, 0.3849], ["C", 0.1667, 0.1667, 0.3849], ["C", 0.3333, 0.5, 0.3849], ["C", 0.5, 0.8333, 0.3849], ["C", 0.5, 0.3333, 0.3849], ["C", 0.6667, 0.6667, 0.3849], ["C", 0.8333, 0.0, 0.3849], ["C", 0.6667, 0.1667, 0.3849], ["C", 0.8333, 0.5, 0.3849], ["C", 0.0, 0.8333, 0.3849], ["C", 0.0, 0.3333, 0.3849], ["H", 0.1667, 0.6667, 0.3602], ["H", 0.3333, 0.0, 0.3602], ["H", 0.1667, 0.1667, 0.3602], ["H", 0.3333, 0.5, 0.3602], ["H", 0.5, 0.8333, 0.3602], ["H", 0.5, 0.3333, 0.3602], ["H", 0.6667, 0.6667, 0.3602], ["H", 0.8333, 0.0, 0.3602], ["H", 0.6667, 0.1667, 0.3602], ["H", 0.8333, 0.5, 0.3602], ["H", 0.0, 0.8333, 0.3602], ["H", 0.0, 0.3333, 0.3602], ["Si", 0.9991, 0.5048, 0.0011], ["Si", 0.1687, 0.8379, 0.9996], ["Si", 0.9972, 0.0016, 0.9993], ["Si", 0.1599, 0.332, 0.9995], ["Si", 0.3357, 0.6704, 0.9978], ["Si", 0.3337, 0.1731, 0.9994], ["Si", 0.5029, 0.5056, 0.0011], ["Si", 0.6669, 0.84, 0.0008], ["Si", 0.5006, 0.0048, 0.9987], ["Si", 0.6657, 0.3376, 0.9999], ["Si", 0.8335, 0.6713, 0.0005], ["Si", 0.8313, 0.174, 0.9993], ["C", 0.1688, 0.6703, 0.0137], ["C", 0.3344, 0.0054, 0.0135], ["C", 0.165, 0.1677, 0.0138], ["C", 0.3313, 0.5018, 0.0131], ["C", 0.4983, 0.837, 0.0138], ["C", 0.5001, 0.3366, 0.0147], ["C", 0.6686, 0.6731, 0.0152], ["C", 0.834, 0.0072, 0.0141], ["C", 0.665, 0.1705, 0.0142], ["C", 0.832, 0.5039, 0.0145], ["C", 0.0007, 0.8367, 0.014], ["C", 0.9976, 0.3375, 0.015], ["Si", 0.1675, 0.6672, 0.0577], ["Si", 0.3337, 0.0011, 0.0575], ["Si", 0.1663, 0.1667, 0.0577], ["Si", 0.3326, 0.5004, 0.0574], ["Si", 0.4992, 0.8338, 0.0576], ["Si", 0.4999, 0.3334, 0.0581], ["Si", 0.6672, 0.6678, 0.0583], ["Si", 0.8337, 0.0017, 0.0578], ["Si", 0.6663, 0.1671, 0.0578], ["Si", 0.8329, 0.5004, 0.0582], ["Si", 0.0002, 0.834, 0.0578], ["Si", 0.9994, 0.3338, 0.0582], ["C", 0.1667, 0.5, 0.0724], ["C", 0.3333, 0.8333, 0.0724], ["C", 0.1667, 1.0, 0.0724], ["C", 0.3333, 0.3333, 0.0724], ["C", 0.5, 0.6667, 0.0724], ["C", 0.5, 0.1667, 0.0724], ["C", 0.6667, 0.5, 0.0724], ["C", 0.8333, 0.8333, 0.0724], ["C", 0.6667, 1.0, 0.0724], ["C", 0.8333, 0.3333, 0.0724], ["C", 0.0, 0.6667, 0.0724], ["C", 0.0, 0.1667, 0.0724], ["Si", 0.1667, 0.5, 0.116], ["Si", 0.3333, 0.8333, 0.116], ["Si", 0.1667, 1.0, 0.116], ["Si", 0.3333, 0.3333, 0.116], ["Si", 0.5, 0.6667, 0.116], ["Si", 0.5, 0.1667, 0.116], ["Si", 0.6667, 0.5, 0.116], ["Si", 0.8333, 0.8333, 0.116], ["Si", 0.6667, 1.0, 0.116], ["Si", 0.8333, 0.3333, 0.116], ["Si", 0.0, 0.6667, 0.116], ["Si", 0.0, 0.1667, 0.116], ["C", 0.1667, 0.6667, 0.1306], ["C", 0.3333, 0.0, 0.1306], ["C", 0.1667, 0.1667, 0.1306], ["C", 0.3333, 0.5, 0.1306], ["C", 0.5, 0.8333, 0.1306], ["C", 0.5, 0.3333, 0.1306], ["C", 0.6667, 0.6667, 0.1306], ["C", 0.8333, 0.0, 0.1306], ["C", 0.6667, 0.1667, 0.1306], ["C", 0.8333, 0.5, 0.1306], ["C", 0.0, 0.8333, 0.1306], ["C", 0.0, 0.3333, 0.1306], ["Si", 0.1667, 0.6667, 0.1741], ["Si", 0.3333, 0.0, 0.1741], ["Si", 0.1667, 0.1667, 0.1741], ["Si", 0.3333, 0.5, 0.1741], ["Si", 0.5, 0.8333, 0.1741], ["Si", 0.5, 0.3333, 0.1741], ["Si", 0.6667, 0.6667, 0.1741], ["Si", 0.8333, 0.0, 0.1741], ["Si", 0.6667, 0.1667, 0.1741], ["Si", 0.8333, 0.5, 0.1741], ["Si", 0.0, 0.8333, 0.1741], ["Si", 0.0, 0.3333, 0.1741], ["C", 1.0, 0.5, 0.1884], ["C", 0.1667, 0.8333, 0.1884], ["C", 0.0, 0.0, 0.1884], ["C", 0.1667, 0.3333, 0.1884], ["C", 0.3333, 0.6667, 0.1884], ["C", 0.3333, 0.1667, 0.1884], ["C", 0.5, 0.5, 0.1884], ["C", 0.6667, 0.8333, 0.1884], ["C", 0.5, 1.0, 0.1884], ["C", 0.6667, 0.3333, 0.1884], ["C", 0.8333, 0.6667, 0.1884], ["C", 0.8333, 0.1667, 0.1884], ["Si", 1.0, 0.5, 0.2321], ["Si", 0.1667, 0.8333, 0.2321], ["Si", 0.0, 0.0, 0.2321], ["Si", 0.1667, 0.3333, 0.2321], ["Si", 0.3333, 0.6667, 0.2321], ["Si", 0.3333, 0.1667, 0.2321], ["Si", 0.5, 0.5, 0.2321], ["Si", 0.6667, 0.8333, 0.2321], ["Si", 0.5, 1.0, 0.2321], ["Si", 0.6667, 0.3333, 0.2321], ["Si", 0.8333, 0.6667, 0.2321], ["Si", 0.8333, 0.1667, 0.2321], ["C", 0.1667, 0.6667, 0.2466], ["C", 0.3333, 0.0, 0.2466], ["C", 0.1667, 0.1667, 0.2466], ["C", 0.3333, 0.5, 0.2466], ["C", 0.5, 0.8333, 0.2466], ["C", 0.5, 0.3333, 0.2466], ["C", 0.6667, 0.6667, 0.2466], ["C", 0.8333, 0.0, 0.2466], ["C", 0.6667, 0.1667, 0.2466], ["C", 0.8333, 0.5, 0.2466], ["C", 0.0, 0.8333, 0.2466], ["C", 0.0, 0.3333, 0.2466], ["H", 0.1667, 0.6667, 0.2713], ["H", 0.3333, 0.0, 0.2713], ["H", 0.1667, 0.1667, 0.2713], ["H", 0.3333, 0.5, 0.2713], ["H", 0.5, 0.8333, 0.2713], ["H", 0.5, 0.3333, 0.2713], ["H", 0.6667, 0.6667, 0.2713], ["H", 0.8333, 0.0, 0.2713], ["H", 0.6667, 0.1667, 0.2713], ["H", 0.8333, 0.5, 0.2713], ["H", 0.0, 0.8333, 0.2713], ["H", 0.0, 0.3333, 0.2713], ["O", 0.0473, 0.318, 0.7223], ["O", 0.8599, 0.9529, 0.9055], ["Al", 0.8105, 0.0053, 0.7611], ["O", 0.3693, 0.4291, 0.9164], ["Zr", 0.8955, 0.2419, 0.8675], ["O", 0.273, 0.9696, 0.7186], ["O", 0.2361, 0.9308, 0.9039], ["Al", 0.9104, 0.7557, 0.7672], ["O", 0.2064, 0.7771, 0.8494], ["O", 0.1762, 0.4976, 0.7639], ["Zr", 0.7441, 0.7657, 0.9312], ["O", 0.8721, 0.6902, 0.7281], ["O", 0.8243, 0.7256, 0.8875], ["O", 0.1888, 0.0646, 0.7813], ["Al", 0.3787, 0.6032, 0.924], ["O", 0.8601, 0.4208, 0.7201], ["O", 0.6338, 0.9853, 0.7709], ["O", 0.4285, 0.1121, 0.7704], ["O", 0.4831, 0.2148, 0.9153], ["Al", 0.6726, 0.3209, 0.7086], ["Al", 0.4827, 0.8152, 0.7593], ["O", 0.6939, 0.4591, 0.8516], ["O", 0.3576, 0.7349, 0.8978], ["Zr", 0.8415, 0.5247, 0.9288], ["Al", 0.357, 0.2359, 0.7856], ["O", 0.84, 0.3444, 0.9128], ["Al", 0.2058, 0.9306, 0.8619], ["O", 0.65, 0.5002, 0.9151], ["O", 0.8734, 0.8973, 0.7801], ["Al", 0.2328, 0.389, 0.7394], ["O", 0.6397, 0.2113, 0.8331], ["O", 0.4289, 0.3817, 0.8587], ["O", 0.2254, 0.2648, 0.8143], ["O", 0.5262, 0.3434, 0.8043], ["Al", 0.5413, 0.0503, 0.8528], ["O", 0.9918, 0.503, 0.9625], ["O", 0.1779, 0.8395, 0.9623], ["Al", 0.0008, 0.3189, 0.6844], ["O", 0.5633, 0.6899, 0.9077], ["O", 0.0181, 0.963, 0.7256], ["Al", 0.2902, 0.4033, 0.8417], ["O", 0.8532, 0.6847, 0.6693], ["O", 0.6719, 0.8438, 0.9636], ["O", 0.2481, 0.2402, 0.7194], ["Al", 0.0023, 0.3572, 0.9414], ["O", 0.3822, 0.6018, 0.8403], ["Al", 0.5134, 0.283, 0.8432], ["O", 0.5188, 0.5115, 0.9642], ["O", 0.349, 0.6826, 0.6699], ["Zr", 0.8446, 0.846, 0.7022], ["O", 0.83, 0.1685, 0.6702], ["Zr", 0.6187, 0.5788, 0.8724], ["Zr", 0.0395, 0.0742, 0.8094], ["Al", 0.3354, 0.7326, 0.8576], ["O", 0.5603, 0.3902, 0.7217], ["O", 0.3869, 0.0847, 0.8531], ["O", 0.1527, 0.3291, 0.6667], ["Zr", 0.2014, 0.7331, 0.9258], ["O", 0.3272, 0.8167, 0.7707], ["O", 0.3337, 0.1877, 0.6712], ["Al", 0.15, 0.6601, 0.7662], ["O", 0.6375, 0.7028, 0.7224], ["O", 0.6565, 0.8346, 0.6705], ["O", 0.9834, 0.9879, 0.9616], ["Al", 0.0023, 0.082, 0.9279], ["O", 0.1242, 0.311, 0.9629], ["O", 0.6939, 0.7645, 0.8435], ["O", 0.6667, 0.3437, 0.9614], ["O", 0.9903, 0.2287, 0.9123], ["Al", 0.4893, 0.6733, 0.6945], ["O", 0.7541, 0.5951, 0.7829], ["Al", 0.5942, 0.1275, 0.7626], ["O", 0.7424, 0.2857, 0.7755], ["Zr", 0.5743, 0.5443, 0.7556], ["O", 0.7803, 0.9934, 0.7207], ["O", 0.5118, 0.0182, 0.9608], ["O", 0.5299, 0.7055, 0.7821], ["O", 0.4749, 0.8314, 0.7174], ["O", 0.3424, 0.6774, 0.9594], ["Al", 0.2558, 0.9537, 0.7613], ["O", 0.496, 0.9845, 0.671], ["Al", 0.3098, 0.8359, 0.6982], ["O", 0.3419, 0.1916, 0.9613], ["Al", 0.1783, 0.0657, 0.7029], ["O", 0.6287, 0.1447, 0.7214], ["O", 0.0517, 0.9481, 0.8478], ["Al", 0.5474, 0.7509, 0.8221], ["O", 0.0002, 0.4781, 0.6676], ["Zr", 0.7787, 0.4248, 0.8116], ["O", 0.9178, 0.383, 0.8378], ["O", 0.4994, 0.8764, 0.8387], ["Al", 0.4879, 0.3745, 0.9367], ["Al", 0.2953, 0.0936, 0.9242], ["O", 0.1632, 0.8036, 0.6698], ["O", 0.892, 0.0671, 0.8461], ["Al", 0.1876, 0.3334, 0.9045], ["Zr", 0.9517, 0.355, 0.7594], ["O", 0.1582, 0.6808, 0.7219], ["O", 0.9743, 0.5284, 0.7834], ["O", 0.1701, 0.4944, 0.9198], ["O", 0.4959, 0.5102, 0.6688], ["Zr", 0.9749, 0.6199, 0.6997], ["O", 0.3689, 0.3906, 0.7664], ["O", 0.3798, 0.5135, 0.7167], ["O", 0.655, 0.0917, 0.8866], ["O", 0.0214, 0.9986, 0.6696], ["O", 0.1406, 0.3469, 0.8657], ["Al", 0.6424, 0.0071, 0.6983], ["Al", 0.4033, 0.3616, 0.697], ["O", 0.0882, 0.7935, 0.7715], ["O", 0.0157, 0.6449, 0.9064], ["O", 0.8298, 0.196, 0.9613], ["O", 0.671, 0.3385, 0.6692], ["Zr", 0.6421, 0.1652, 0.9294], ["Al", 0.8699, 0.8936, 0.8658], ["O", 0.9429, 0.1688, 0.7788], ["O", 0.8353, 0.6709, 0.9619], ["O", 0.1752, 0.1511, 0.9111]]}, "structure_after_r2scan": {"lattice_angstrom": [[9.228, 5.328, 0.0], [-9.228, 5.328, 0.0], [0.0, 0.0, 43.397]], "sites_fractional": [["Si", 0.0009, 0.4937, 0.6297], ["Si", 0.1656, 0.8254, 0.6321], ["Si", 0.0072, 0.9994, 0.632], ["Si", 0.1668, 0.3308, 0.6299], ["Si", 0.3351, 0.6651, 0.6322], ["Si", 0.3347, 0.1683, 0.6329], ["Si", 0.5002, 0.4993, 0.6312], ["Si", 0.6652, 0.8321, 0.6318], ["Si", 0.499, 0.9955, 0.633], ["Si", 0.6679, 0.3318, 0.6322], ["Si", 0.8371, 0.6674, 0.6314], ["Si", 0.831, 0.1625, 0.6315], ["C", 0.1679, 0.6622, 0.6169], ["C", 0.3326, 0.9978, 0.6193], ["C", 0.1694, 0.1654, 0.6167], ["C", 0.3342, 0.4993, 0.6168], ["C", 0.5003, 0.8319, 0.6169], ["C", 0.5015, 0.3326, 0.6177], ["C", 0.6684, 0.6666, 0.6179], ["C", 0.8353, 0.9973, 0.6184], ["C", 0.6649, 0.163, 0.6179], ["C", 0.8348, 0.4991, 0.6174], ["C", 0.0031, 0.8318, 0.6169], ["C", 0.9974, 0.3274, 0.6159], ["Si", 0.1671, 0.6659, 0.5734], ["Si", 0.3331, 0.9997, 0.5744], ["Si", 0.1672, 0.1661, 0.5735], ["Si", 0.3334, 0.5002, 0.5735], ["Si", 0.5, 0.8331, 0.5736], ["Si", 0.4998, 0.333, 0.5739], ["Si", 0.6669, 0.6668, 0.5738], ["Si", 0.8337, 0.9995, 0.574], ["Si", 0.666, 0.1657, 0.5739], ["Si", 0.8334, 0.4999, 0.5736], ["Si", 0.0009, 0.8332, 0.5736], ["Si", 0.999, 0.3319, 0.5729], ["C", 0.1667, 0.5, 0.5591], ["C", 0.3333, 0.8333, 0.5591], ["C", 0.1667, 1.0, 0.5591], ["C", 0.3333, 0.3333, 0.5591], ["C", 0.5, 0.6667, 0.5591], ["C", 0.5, 0.1667, 0.5591], ["C", 0.6667, 0.5, 0.5591], ["C", 0.8333, 0.8333, 0.5591], ["C", 0.6667, 1.0, 0.5591], ["C", 0.8333, 0.3333, 0.5591], ["C", 0.0, 0.6667, 0.5591], ["C", 0.0, 0.1667, 0.5591], ["Si", 0.1667, 0.5, 0.5154], ["Si", 0.3333, 0.8333, 0.5154], ["Si", 0.1667, 1.0, 0.5154], ["Si", 0.3333, 0.3333, 0.5154], ["Si", 0.5, 0.6667, 0.5154], ["Si", 0.5, 0.1667, 0.5154], ["Si", 0.6667, 0.5, 0.5154], ["Si", 0.8333, 0.8333, 0.5154], ["Si", 0.6667, 1.0, 0.5154], ["Si", 0.8333, 0.3333, 0.5154], ["Si", 0.0, 0.6667, 0.5154], ["Si", 0.0, 0.1667, 0.5154], ["C", 0.1667, 0.6667, 0.5009], ["C", 0.3333, 0.0, 0.5009], ["C", 0.1667, 0.1667, 0.5009], ["C", 0.3333, 0.5, 0.5009], ["C", 0.5, 0.8333, 0.5009], ["C", 0.5, 0.3333, 0.5009], ["C", 0.6667, 0.6667, 0.5009], ["C", 0.8333, 0.0, 0.5009], ["C", 0.6667, 0.1667, 0.5009], ["C", 0.8333, 0.5, 0.5009], ["C", 0.0, 0.8333, 0.5009], ["C", 0.0, 0.3333, 0.5009], ["Si", 0.1667, 0.6667, 0.4574], ["Si", 0.3333, 0.0, 0.4574], ["Si", 0.1667, 0.1667, 0.4574], ["Si", 0.3333, 0.5, 0.4574], ["Si", 0.5, 0.8333, 0.4574], ["Si", 0.5, 0.3333, 0.4574], ["Si", 0.6667, 0.6667, 0.4574], ["Si", 0.8333, 0.0, 0.4574], ["Si", 0.6667, 0.1667, 0.4574], ["Si", 0.8333, 0.5, 0.4574], ["Si", 0.0, 0.8333, 0.4574], ["Si", 0.0, 0.3333, 0.4574], ["C", 1.0, 0.5, 0.443], ["C", 0.1667, 0.8333, 0.443], ["C", 0.0, 0.0, 0.443], ["C", 0.1667, 0.3333, 0.443], ["C", 0.3333, 0.6667, 0.443], ["C", 0.3333, 0.1667, 0.443], ["C", 0.5, 0.5, 0.443], ["C", 0.6667, 0.8333, 0.443], ["C", 0.5, 1.0, 0.443], ["C", 0.6667, 0.3333, 0.443], ["C", 0.8333, 0.6667, 0.443], ["C", 0.8333, 0.1667, 0.443], ["Si", 1.0, 0.5, 0.3994], ["Si", 0.1667, 0.8333, 0.3994], ["Si", 0.0, 0.0, 0.3994], ["Si", 0.1667, 0.3333, 0.3994], ["Si", 0.3333, 0.6667, 0.3994], ["Si", 0.3333, 0.1667, 0.3994], ["Si", 0.5, 0.5, 0.3994], ["Si", 0.6667, 0.8333, 0.3994], ["Si", 0.5, 1.0, 0.3994], ["Si", 0.6667, 0.3333, 0.3994], ["Si", 0.8333, 0.6667, 0.3994], ["Si", 0.8333, 0.1667, 0.3994], ["C", 0.1667, 0.6667, 0.3849], ["C", 0.3333, 0.0, 0.3849], ["C", 0.1667, 0.1667, 0.3849], ["C", 0.3333, 0.5, 0.3849], ["C", 0.5, 0.8333, 0.3849], ["C", 0.5, 0.3333, 0.3849], ["C", 0.6667, 0.6667, 0.3849], ["C", 0.8333, 0.0, 0.3849], ["C", 0.6667, 0.1667, 0.3849], ["C", 0.8333, 0.5, 0.3849], ["C", 0.0, 0.8333, 0.3849], ["C", 0.0, 0.3333, 0.3849], ["H", 0.1667, 0.6667, 0.3602], ["H", 0.3333, 0.0, 0.3602], ["H", 0.1667, 0.1667, 0.3602], ["H", 0.3333, 0.5, 0.3602], ["H", 0.5, 0.8333, 0.3602], ["H", 0.5, 0.3333, 0.3602], ["H", 0.6667, 0.6667, 0.3602], ["H", 0.8333, 0.0, 0.3602], ["H", 0.6667, 0.1667, 0.3602], ["H", 0.8333, 0.5, 0.3602], ["H", 0.0, 0.8333, 0.3602], ["H", 0.0, 0.3333, 0.3602], ["Si", 0.9988, 0.503, 0.0005], ["Si", 0.1691, 0.8377, 0.9993], ["Si", 0.9966, 0.9995, 0.9997], ["Si", 0.1588, 0.3297, 0.9997], ["Si", 0.3343, 0.6665, 0.9979], ["Si", 0.3325, 0.1706, 0.0], ["Si", 0.5024, 0.5038, 0.0008], ["Si", 0.6665, 0.8376, 0.0006], ["Si", 0.4999, 0.0022, 0.9993], ["Si", 0.6644, 0.3347, 0.9998], ["Si", 0.8333, 0.6685, 0.0001], ["Si", 0.8306, 0.1718, 0.9999], ["C", 0.168, 0.6689, 0.0132], ["C", 0.334, 0.0038, 0.0138], ["C", 0.1644, 0.1661, 0.0141], ["C", 0.3311, 0.4993, 0.0132], ["C", 0.4976, 0.834, 0.0137], ["C", 0.4995, 0.3353, 0.0147], ["C", 0.6684, 0.671, 0.0149], ["C", 0.8329, 0.0049, 0.0142], ["C", 0.6642, 0.1685, 0.0145], ["C", 0.8317, 0.5014, 0.0141], ["C", 0.0003, 0.8342, 0.0139], ["C", 0.9972, 0.3366, 0.0151], ["Si", 0.1673, 0.6669, 0.0574], ["Si", 0.3335, 0.0007, 0.0576], ["Si", 0.1662, 0.1663, 0.0577], ["Si", 0.3326, 0.4999, 0.0573], ["Si", 0.4991, 0.8332, 0.0576], ["Si", 0.4998, 0.3332, 0.058], ["Si", 0.6673, 0.6675, 0.0581], ["Si", 0.8334, 0.0012, 0.0578], ["Si", 0.6661, 0.1669, 0.0579], ["Si", 0.8328, 0.4999, 0.0579], ["Si", 0.0001, 0.8334, 0.0577], ["Si", 0.9993, 0.3338, 0.0581], ["C", 0.1667, 0.5, 0.0724], ["C", 0.3333, 0.8333, 0.0724], ["C", 0.1667, 1.0, 0.0724], ["C", 0.3333, 0.3333, 0.0724], ["C", 0.5, 0.6667, 0.0724], ["C", 0.5, 0.1667, 0.0724], ["C", 0.6667, 0.5, 0.0724], ["C", 0.8333, 0.8333, 0.0724], ["C", 0.6667, 1.0, 0.0724], ["C", 0.8333, 0.3333, 0.0724], ["C", 0.0, 0.6667, 0.0724], ["C", 0.0, 0.1667, 0.0724], ["Si", 0.1667, 0.5, 0.116], ["Si", 0.3333, 0.8333, 0.116], ["Si", 0.1667, 1.0, 0.116], ["Si", 0.3333, 0.3333, 0.116], ["Si", 0.5, 0.6667, 0.116], ["Si", 0.5, 0.1667, 0.116], ["Si", 0.6667, 0.5, 0.116], ["Si", 0.8333, 0.8333, 0.116], ["Si", 0.6667, 1.0, 0.116], ["Si", 0.8333, 0.3333, 0.116], ["Si", 0.0, 0.6667, 0.116], ["Si", 0.0, 0.1667, 0.116], ["C", 0.1667, 0.6667, 0.1306], ["C", 0.3333, 0.0, 0.1306], ["C", 0.1667, 0.1667, 0.1306], ["C", 0.3333, 0.5, 0.1306], ["C", 0.5, 0.8333, 0.1306], ["C", 0.5, 0.3333, 0.1306], ["C", 0.6667, 0.6667, 0.1306], ["C", 0.8333, 0.0, 0.1306], ["C", 0.6667, 0.1667, 0.1306], ["C", 0.8333, 0.5, 0.1306], ["C", 0.0, 0.8333, 0.1306], ["C", 0.0, 0.3333, 0.1306], ["Si", 0.1667, 0.6667, 0.1741], ["Si", 0.3333, 0.0, 0.1741], ["Si", 0.1667, 0.1667, 0.1741], ["Si", 0.3333, 0.5, 0.1741], ["Si", 0.5, 0.8333, 0.1741], ["Si", 0.5, 0.3333, 0.1741], ["Si", 0.6667, 0.6667, 0.1741], ["Si", 0.8333, 0.0, 0.1741], ["Si", 0.6667, 0.1667, 0.1741], ["Si", 0.8333, 0.5, 0.1741], ["Si", 0.0, 0.8333, 0.1741], ["Si", 0.0, 0.3333, 0.1741], ["C", 1.0, 0.5, 0.1884], ["C", 0.1667, 0.8333, 0.1884], ["C", 0.0, 0.0, 0.1884], ["C", 0.1667, 0.3333, 0.1884], ["C", 0.3333, 0.6667, 0.1884], ["C", 0.3333, 0.1667, 0.1884], ["C", 0.5, 0.5, 0.1884], ["C", 0.6667, 0.8333, 0.1884], ["C", 0.5, 1.0, 0.1884], ["C", 0.6667, 0.3333, 0.1884], ["C", 0.8333, 0.6667, 0.1884], ["C", 0.8333, 0.1667, 0.1884], ["Si", 1.0, 0.5, 0.2321], ["Si", 0.1667, 0.8333, 0.2321], ["Si", 0.0, 0.0, 0.2321], ["Si", 0.1667, 0.3333, 0.2321], ["Si", 0.3333, 0.6667, 0.2321], ["Si", 0.3333, 0.1667, 0.2321], ["Si", 0.5, 0.5, 0.2321], ["Si", 0.6667, 0.8333, 0.2321], ["Si", 0.5, 1.0, 0.2321], ["Si", 0.6667, 0.3333, 0.2321], ["Si", 0.8333, 0.6667, 0.2321], ["Si", 0.8333, 0.1667, 0.2321], ["C", 0.1667, 0.6667, 0.2466], ["C", 0.3333, 0.0, 0.2466], ["C", 0.1667, 0.1667, 0.2466], ["C", 0.3333, 0.5, 0.2466], ["C", 0.5, 0.8333, 0.2466], ["C", 0.5, 0.3333, 0.2466], ["C", 0.6667, 0.6667, 0.2466], ["C", 0.8333, 0.0, 0.2466], ["C", 0.6667, 0.1667, 0.2466], ["C", 0.8333, 0.5, 0.2466], ["C", 0.0, 0.8333, 0.2466], ["C", 0.0, 0.3333, 0.2466], ["H", 0.1667, 0.6667, 0.2713], ["H", 0.3333, 0.0, 0.2713], ["H", 0.1667, 0.1667, 0.2713], ["H", 0.3333, 0.5, 0.2713], ["H", 0.5, 0.8333, 0.2713], ["H", 0.5, 0.3333, 0.2713], ["H", 0.6667, 0.6667, 0.2713], ["H", 0.8333, 0.0, 0.2713], ["H", 0.6667, 0.1667, 0.2713], ["H", 0.8333, 0.5, 0.2713], ["H", 0.0, 0.8333, 0.2713], ["H", 0.0, 0.3333, 0.2713], ["O", 0.0479, 0.3096, 0.7226], ["O", 0.8483, 0.929, 0.9056], ["Al", 0.8086, 0.9933, 0.7616], ["O", 0.3597, 0.4091, 0.9176], ["Zr", 0.8887, 0.2232, 0.8678], ["O", 0.2727, 0.9597, 0.7184], ["O", 0.2351, 0.9166, 0.9036], ["Al", 0.906, 0.7401, 0.7678], ["O", 0.2061, 0.7628, 0.8481], ["O", 0.1752, 0.4856, 0.7643], ["Zr", 0.7235, 0.7417, 0.9318], ["O", 0.8667, 0.6799, 0.7284], ["O", 0.8169, 0.7019, 0.8896], ["O", 0.1877, 0.05, 0.782], ["Al", 0.3663, 0.5832, 0.9238], ["O", 0.859, 0.4126, 0.7204], ["O", 0.632, 0.9734, 0.7709], ["O", 0.4271, 0.0994, 0.7695], ["O", 0.4759, 0.1986, 0.9159], ["Al", 0.6724, 0.3121, 0.7083], ["Al", 0.4808, 0.8032, 0.7596], ["O", 0.6907, 0.4409, 0.8526], ["O", 0.3486, 0.7197, 0.8981], ["Zr", 0.84, 0.5208, 0.9267], ["Al", 0.3568, 0.2218, 0.7859], ["O", 0.8374, 0.3366, 0.913], ["Al", 0.204, 0.9134, 0.862], ["O", 0.6399, 0.4839, 0.9153], ["O", 0.8714, 0.8839, 0.7802], ["Al", 0.2331, 0.3783, 0.7401], ["O", 0.6439, 0.1944, 0.8351], ["O", 0.4243, 0.3611, 0.8596], ["O", 0.2235, 0.2497, 0.8146], ["O", 0.523, 0.32, 0.8058], ["Al", 0.5403, 0.0318, 0.854], ["O", 0.9932, 0.5017, 0.9616], ["O", 0.1831, 0.846, 0.9617], ["Al", 0.0014, 0.3151, 0.6848], ["O", 0.5489, 0.6693, 0.9066], ["O", 0.0199, 0.953, 0.7252], ["Al", 0.2858, 0.3842, 0.8427], ["O", 0.8527, 0.6802, 0.6694], ["O", 0.6697, 0.8389, 0.9632], ["O", 0.2479, 0.2315, 0.7195], ["Al", 0.9958, 0.3467, 0.9412], ["O", 0.3805, 0.5834, 0.8411], ["Al", 0.5112, 0.2629, 0.8444], ["O", 0.52, 0.5094, 0.9637], ["O", 0.348, 0.6782, 0.6702], ["Zr", 0.8454, 0.84, 0.7021], ["O", 0.8316, 0.1651, 0.6704], ["Zr", 0.6098, 0.5569, 0.8725], ["Zr", 0.0376, 0.0602, 0.81], ["Al", 0.3308, 0.7147, 0.8578], ["O", 0.5595, 0.3808, 0.7211], ["O", 0.3867, 0.0662, 0.8532], ["O", 0.1537, 0.3278, 0.6669], ["Zr", 0.1976, 0.721, 0.927], ["O", 0.325, 0.8044, 0.7709], ["O", 0.3341, 0.1833, 0.6711], ["Al", 0.1481, 0.6474, 0.7666], ["O", 0.6357, 0.6952, 0.7222], ["O", 0.6563, 0.8323, 0.6708], ["O", 0.9828, 0.9837, 0.9625], ["Al", 0.99, 0.0593, 0.9274], ["O", 0.1214, 0.3087, 0.9633], ["O", 0.6925, 0.7443, 0.844], ["O", 0.6606, 0.3376, 0.9612], ["O", 0.9804, 0.2096, 0.9131], ["Al", 0.4876, 0.6651, 0.6945], ["O", 0.7491, 0.5793, 0.783], ["Al", 0.5929, 0.1155, 0.7623], ["O", 0.7413, 0.2702, 0.7764], ["Zr", 0.5744, 0.5351, 0.7549], ["O", 0.7813, 0.9862, 0.7211], ["O", 0.5102, 0.0122, 0.9614], ["O", 0.5278, 0.6935, 0.7826], ["O", 0.474, 0.823, 0.7177], ["O", 0.336, 0.6653, 0.9594], ["Al", 0.2531, 0.9409, 0.7611], ["O", 0.4968, 0.9797, 0.6711], ["Al", 0.309, 0.826, 0.6979], ["O", 0.3408, 0.1867, 0.9618], ["Al", 0.1797, 0.0579, 0.7026], ["O", 0.6311, 0.1367, 0.7214], ["O", 0.0471, 0.9287, 0.8486], ["Al", 0.5461, 0.734, 0.8228], ["O", 0.9994, 0.4738, 0.6678], ["Zr", 0.7778, 0.4075, 0.8128], ["O", 0.9196, 0.3707, 0.8389], ["O", 0.4993, 0.8583, 0.84], ["Al", 0.4826, 0.3594, 0.9381], ["Al", 0.288, 0.0748, 0.9258], ["O", 0.1618, 0.7984, 0.6699], ["O", 0.8874, 0.0481, 0.8467], ["Al", 0.1787, 0.312, 0.9056], ["Zr", 0.9496, 0.3425, 0.7596], ["O", 0.1566, 0.67, 0.7218], ["O", 0.973, 0.5143, 0.784], ["O", 0.1625, 0.4773, 0.919], ["O", 0.494, 0.5063, 0.6691], ["Zr", 0.9737, 0.6138, 0.6999], ["O", 0.3718, 0.3792, 0.7668], ["O", 0.3798, 0.5052, 0.7174], ["O", 0.6535, 0.0767, 0.888], ["O", 0.0219, 0.995, 0.6697], ["O", 0.1353, 0.3241, 0.8664], ["Al", 0.6424, 0.9975, 0.6981], ["Al", 0.4023, 0.3541, 0.6969], ["O", 0.0845, 0.7794, 0.7713], ["O", 0.018, 0.6364, 0.9054], ["O", 0.8266, 0.1937, 0.962], ["O", 0.6722, 0.3345, 0.6692], ["Zr", 0.6391, 0.1567, 0.9301], ["Al", 0.8653, 0.8718, 0.8665], ["O", 0.9423, 0.1564, 0.7793], ["O", 0.8326, 0.6624, 0.9614], ["O", 0.1655, 0.1298, 0.912]]}, "definitions": "The barrier for holes is the channel's valence edge less the insulator's, and that for electrons is the insulator's conduction edge less the channel's. By our own rule, the glass's valence edge passes over one filled level for every 20 anions, which in oxides usually puts it 0.2 to 0.7 eV under the highest, and with nitrogen can put it further. Its conduction edge passes over up to as many empty levels that are spread over fewer than ten atoms.", "run_times": ["r²SCAN and HSE06 on the channel's crystal (8 atoms): 8 s on 16 vCPUs (Intel Xeon).", "melt, quench and vibrations of the glass with PET-MAD, 6 runs (114 atoms): 2,028 to 2,134 s each on 4 vCPUs (AMD EPYC).", "r²SCAN relaxation of the glass in the DFT code, 6 runs (114 atoms): 77 to 222 s each on 16 vCPUs (AMD EPYC, Intel Xeon).", "levels of the glass in the DFT code, once with HSE06 and twice with dielectric-dependent PBE0, 6 runs (114 atoms): 200 to 488 s each on 16 vCPUs (AMD EPYC, Intel Xeon).", "melt and quench of the insulator on the channel with PET-MAD, 10 runs (286 atoms): 795 to 2,167 s each on 16 vCPUs (AMD EPYC, Intel Xeon).", "r²SCAN relaxation of the stack in the DFT code, 10 runs (382 atoms): 193 to 562 s each on 16 vCPUs (AMD EPYC, Intel Xeon)."]}